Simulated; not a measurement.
{"formula": "Pt2Bi3Te", "space_group": "P-3m1", "property": "one free layer's structure and bands, and the energy to peel it off the crystal", "method": {"name": "r²SCAN+rVV10", "program": "dft", "known_error": "In our tests its exfoliation energies lay within the wide scatter of measurements for three crystals and 35% under the one measurement for a fourth, and of gapless layers only graphene has been compared, whose work function it put 0.3 eV too low."}, "notes": ["The layer's values leave out spin–orbit coupling.", "The layer was relaxed with about 14 Å of vacuum between its images, keeping its symmetry, and wasn't tested for distortions or unstable vibrations. Its cell is converged to about 0.3% by its stress, with any steps made between relaxations in fixed cells.", "The space group and the ground state are the bulk crystal's, as are the sizes of the errors in the later notes, though their warnings about the method hold for the layer too."], "caution": "Some of these results are doubtful; see the notes after them.", "values": {"exfoliation_energy_meV_per_Å2": 52.3, "exfoliation_energy_meV_per_atom": 249, "layer_band_gap_eV": 0.0, "layer_states_at_fermi_level_per_eV_per_atom": 0.34, "layer_work_function_eV": 3.96, "layer_magnetic_order": "none", "layer_thickness_between_outermost_nuclei_Å": 2.83, "layer_strain_when_freed_percent": 1.1, "layer_spacing_in_the_crystal_Å": 5.55, "shortest_contact_between_layers_Å": 3.44}, "structure": {"free_layer": {"layer_group_in_its_standard_setting": "p-3m1", "cell": {"a": 8.21, "b": 8.21, "gamma": 120.0}, "columns": ["element", "x", "y", "height_Å"], "atoms": [["Pt", 0.0, 0.0, 0.0], ["Pt", 0.0, 0.5, 0.0], ["Pt", 0.5, 0.0, 0.0], ["Pt", 0.5, 0.5, 0.0], ["Bi", 0.3277, 0.1639, -1.414], ["Bi", 0.8361, 0.1639, -1.414], ["Bi", 0.8361, 0.6723, -1.414], ["Bi", 0.1639, 0.3277, 1.414], ["Bi", 0.1639, 0.8361, 1.414], ["Bi", 0.6723, 0.8361, 1.414], ["Te", 0.3333, 0.6667, -1.172], ["Te", 0.6667, 0.3333, 1.172]], "relaxed_in": "r²SCAN+rVV10"}, "bulk_crystal": {"cell": {"a": 8.121, "c": 5.548}, "sites": [["Pt", "1a", 0, 0, 0], ["Pt", "3e", 0.5, 0, 0], ["Bi", "6i", 0.1637, 0.8363, 0.2691], ["Te", "2d", "1/3", "2/3", 0.7769]], "relaxed_in": "r²SCAN+rVV10", "starting_structure": "a calculated one from the Alexandria database"}}, "ground_state": {"method": "r²SCAN+rVV10", "program": "dft", "energy_above_hull_meV_per_atom": 22, "magnetic_order": "none"}, "notes_on_the_results": {"notes": ["The shortest contact between the crystal's layers is Bi–Bi, which may be partly a chemical bond, unlike those in the van der Waals crystals of our tests.", "The remaining notes are on the crystal's structure and ground state.", "Another structure of this formula, one built by analogy with a form of Pt₂Bi₃Sb, in space group P2_1, lies 14 meV per atom below the crystal."]}, "run_times": {"this_property": ["r²SCAN+rVV10 single point, 11 runs (12 atoms): from 9 s to 38 s (both of those: 588 k-points) on 16 vCPUs, summing to 4.3 min.", "r²SCAN+rVV10 single point, 2 runs (12 atoms, cell with vacuum): 25 s (16 k-points) and 35 s (49 k-points) on 4 vCPUs (Intel Xeon).", "r²SCAN+rVV10 relaxation in a fixed cell, 3 runs (12 atoms, 49 k-points, cell with vacuum, 5 steps): 11 to 14 s each on 16 vCPUs, summing to 37 s.", "r²SCAN+rVV10 single point with band energies (12 atoms, 16 k-points, bands at 47 k-points, cell with vacuum): 19 s on 16 vCPUs (AMD EPYC).", "Together these used 87 vCPU-minutes."]}}